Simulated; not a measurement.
{"formula": "Y5Rh2O12", "space_group": "C2/m", "property": "orbital make-up of the electronic states", "method": {"name": "r²SCAN, with Löwdin's projections of the states", "program": "our DFT code", "known_error": "In our tests on 61 crystals, our DFT code and VASP agreed within 0.05 eV on a centre and 1 point on a share nine times in ten, but another choice of orbitals often changes a share by 10 to 60% of itself, and typically moves a centre by 0.1 eV, or by 0.3 for an early metal's d and 0.7 for a metal's p."}, "notes": ["Our DFT code projects the states on free atoms' orbitals, made orthogonal by Löwdin's method, and our own script averages over energy, so counts and shares are approximate.", "A shell's centre is the mean energy of the middle 80% of its filled states, over all its element's atoms, and its marks are the means around their 10% and 90% points. Its count includes its share of the bonds, so a formally empty shell has one too.", "What a shell has below the lowest energy that is counted, as in the 2s bands of N, O and F, is left out, so its count can be short.", "Energies are from the Fermi level, and states are counted down to −12 eV. A shell may have gaps between its marks, so its centre is a mean and needn't be a level. Weight in a distant band can pull a mark far out, and the centre too.", "Densities of states are of both spins, and are converged to about 5%, except beside narrow peaks and in dips. Those at the Fermi level are averaged over about 0.1 eV, so beside a steep edge they take in its tail.", "The rest of the states lies in shells that aren't named, such as most elements' outer s, or in no orbital, as between the atoms. Most metals' empty p shells aren't projected on, so their neighbours' counts and shares take in part of that weight.", "The d shell of Y is wide enough to take in part of the neighbours' states, so its weight in the filled states and at the Fermi level can be too high.", "The remaining notes are on the crystal's structure and ground state.", "Without a U, r²SCAN can turn an insulating oxide or halide with moments into a metal.", "r²SCAN can give a metal moments that are too large, or that the real one lacks, and can choose the wrong order."], "caution": "The crystal's structure or ground state is in some doubt; see the notes after the results.", "structure": {"cell": {"a": 12.276, "b": 5.868, "c": 7.223, "beta": 107.23}, "sites": [["Y", "2a", 0, 0, 0], ["Y", "4i", 0.3027, 0, 0.1399], ["Y", "4i", 0.309, 0, 0.6703], ["Rh", "4h", 0, 0.2463, 0.5], ["O", "4i", 0.0002, 0, 0.681], ["O", "4i", 0.4997, 0, 0.312], ["O", "8j", 0.1524, 0.2492, 0.0741], ["O", "8j", 0.1648, 0.2638, 0.5832]], "relaxed_in": "r²SCAN", "starting_structure": "a calculated one from the Alexandria database"}, "values": {"filled_shells": {"Y 4d": {"electrons_per_atom": 1.1, "centre_eV": -3.09, "lower_mark_eV": -5.4, "upper_mark_eV": -1.6}, "Rh 4d": {"electrons_per_atom": 6.8, "centre_eV": -3.91, "lower_mark_eV": -6.5, "upper_mark_eV": -0.6}, "O 2p": {"electrons_per_atom": 4.9, "centre_eV": -2.91, "lower_mark_eV": -5.7, "upper_mark_eV": -1.2}}, "states_at_the_fermi_level_per_eV_per_atom": 0.25, "mean_states_per_eV_per_atom_in_ranges_from_the_fermi_level": {"−1.5 to 0 eV": 0.5, "−0.3 to 0 eV": 0.17, "0 to 0.3 eV": 0.2, "0 to 1.5 eV": 0.11}, "shares_at_the_fermi_level_percent": {"Rh 4d": 53, "O 2p": 41, "Y 4d": 4, "the rest": 2}, "states_at_the_fermi_level_per_eV_per_atom_of_its_element": {"Y 4d": 0.035, "Rh 4d": 1.28, "O 2p": 0.16}}, "ground_state": {"method": "r²SCAN", "program": "our DFT code", "energy_above_hull_meV_per_atom": 0, "magnetic_order": "ferromagnetic", "kind_of_order_is_decided_in_this_method": false}, "notes_on_the_results": {"notes": ["Within 1.5 eV of the Fermi level the density of states, per eV and atom and averaged over about 0.1 eV, is highest (1.03) at the lower end of that range. Within 1.5 eV of the Fermi level it is lowest (0.000) at +1.45 eV.", "The remaining notes are on the crystal's structure and ground state.", "The magnetic order is undecided, since the lowest states are too close to rank with confidence.", "The ground state leaves out spin–orbit coupling, which is strong on Rh, and can change or remove the moments, and with them the order and any gap."]}, "run_times": {"this_property": ["Our DFT code, r²SCAN single point with density of states (19 atoms, 245 k-points, 1,690-point k-mesh for the density of states, spin-polarised): 2.4 min on 16 vCPUs (AMD EPYC)."]}}